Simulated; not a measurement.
{"formula": "CaPd4ZnSn2", "space_group": "R-3m", "property": "electric field gradients and quadrupole couplings", "method": {"name": "r²SCAN", "program": "our DFT code", "known_error": "In our tests on 74 crystals, 83 quadrupole couplings of various elements lay typically 10% from the measured ones, and within 25% four times in five, though small ones can be far off."}, "notes": ["The gradients are for atoms at rest. Vzz is the tensor's principal value of largest size. A coupling is the size of eQVzz/h, for the isotope's tabulated quadrupole moment Q (Stone, IAEA, INDC(NDS)-0833, 2021). A site's number counts its element's sites in the structure's order.", "Spin–orbit coupling is left out, which can move the gradients at and beside Sn. In our tests it moved some heavy elements' by next to nothing, and Bi's in Bi₂Se₃ by over half."], "caution": "Some of these results are doubtful; see the notes after them.", "structure": {"cell": {"a": 4.532, "c": 24.696}, "sites": [["Ca", "3a", 0, 0, 0], ["Pd", "6c", 0, 0, 0.1327], ["Pd", "6c", 0, 0, 0.3993], ["Zn", "3b", 0, 0, 0.5], ["Sn", "6c", 0, 0, 0.2456]], "relaxed_in": "r²SCAN", "starting_structure": "a calculated one from the Alexandria database"}, "values": {"sites": {"Ca": {"Vzz_1e21_V_per_m2": -1.01, "asymmetry": 0.0, "isotope": "43Ca", "quadrupole_coupling_size_MHz": 0.994, "highest_NQR_line_MHz": 0.213}, "Pd1": {"Vzz_1e21_V_per_m2": 2.08, "asymmetry": 0.0, "isotope": "105Pd", "quadrupole_coupling_size_MHz": 33.2, "highest_NQR_line_MHz": 9.97}, "Pd2": {"Vzz_1e21_V_per_m2": 3.95, "asymmetry": 0.0, "isotope": "105Pd", "quadrupole_coupling_size_MHz": 63.1, "highest_NQR_line_MHz": 18.9}, "Zn": {"Vzz_1e21_V_per_m2": -2.56, "asymmetry": 0.0, "Vzz_axis": "along c (towards a neighbouring Pd)", "isotope": "67Zn", "quadrupole_coupling_size_MHz": 7.56, "highest_NQR_line_MHz": 2.27}, "Sn": {"Vzz_1e21_V_per_m2": 9.94, "asymmetry": 0.0}}}, "ground_state": {"method": "r²SCAN", "program": "our DFT code", "energy_above_hull_meV_per_atom": 61, "magnetic_order": "none"}, "notes_on_the_results": {"notes": ["The gradient at Pd1 and Pd2 is what is left of large parts that cancel. In our repeats of gradients over 0.3 × 10²¹ V/m² that passed our other checks, our DFT code's and VASP's sizes differed by over a quarter at 3 of 36 sites of Pd and 12 of 55 of Pt.", "At Ca, Pd1, Pd2 and Sn, a coarser mesh of k-points may change the gradient by up to a quarter, or by 0.04 × 10²¹ V/m² where it is small."]}, "run_times": {"this_property": ["Our DFT code, r²SCAN single point with electric field gradients, 2 runs (8 atoms): 9 s (1,372 k-points) and 22 s (2,916 k-points) on 16 vCPUs (AMD EPYC)."]}}